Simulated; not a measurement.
{"formula": "Sc3HfPd4", "space_group": "R-3m", "property": "optical response and colour of a metal", "method": {"name": "r²SCAN", "program": "dft", "known_error": "In our tests on 21 metals, its reflectance near 633 nm missed the measured one by 4 percentage points in the median, but by 19 to 28 in copper, TiN and AuAl₂, and in an earlier test by 38 in VN."}, "notes": ["The spectrum is that of independent particles, without local fields or spin–orbit coupling. The free electrons' damping isn't calculated, but taken as 0.1 eV. The transitions between bands are smeared by 0.1 eV, and their lifetimes, which would smooth peaks and dips, are left out.", "A reflectance is a flat surface's at normal incidence, and the colour is that of its mirror reflection in daylight. They and ε are means over polarisations. The film is free-standing and has that mean ε, and the sunlight is AM1.5G. The sphere is far smaller than the wavelength, and a value for a range is a mean over photon energy. The dip is the lowest clear local minimum from 390 to 750 nm, and its place is only rough.", "The lowest plasmon is taken as the first energy at which ε₁ rises through zero with an ε₂ under 2, or under 5 if that zero is sharp. The strongest peak of energy loss can lie far higher. Over 8 eV ε₁ often grazes zero, so the plasmon can be many eV wide, and another zero could have counted. Its energy hasn't been tested against measurement."], "values": {"unscreened_plasma_energy_of_free_electrons_eV": 5.1, "least_unscreened_plasma_energy_over_polarisations_eV": 4.76, "polarisation_of_plasmon_and_onset": "none, as they are those of the mean ε", "lowest_plasmon_eV": 11.1, "interband_onset_eV": null, "reflectance_percent": {"450 nm": 21, "550 nm": 40, "633 nm": 58, "650 nm": 60}, "permittivity_at_633_nm": {"ε1": -5.2, "ε2": 6.4}, "dip_in_reflectance": {"wavelength_nm": 440, "reflectance_percent": 21}, "interband_ε2": {"0.5 eV": 74, "0.75 eV": 21, "1 eV": 16, "1.25 eV": 14, "1.5 eV": 8.1, "2 eV": 5.8, "3 eV": 4.3, "5 eV": 14}, "plasmonic_quality_−ε1/ε2_at_633_nm": 0.81, "colour_CIELAB": {"L*": 71, "a*": 8, "b*": 27, "C*": 28}, "sunlight_absorbed_by_an_opaque_piece_percent": 39, "daylight_through_a_10_nm_film_percent": 58, "width_of_hyperbolic_range_eV": 0.0, "absorption_of_a_small_sphere_in_water_um2_per_um3": {"400 to 700 nm": 30, "700 to 1350 nm": 6.6}, "mean_interband_ε2_from_800_to_2500_nm": 20}, "structure": {"cell": {"a": 4.663, "c": 23.012}, "sites": [["Sc", "3a", 0, 0, 0], ["Sc", "6c", 0, 0, 0.2524], ["Hf", "3b", 0, 0, 0.5], ["Pd", "6c", 0, 0, 0.1297], ["Pd", "6c", 0, 0, 0.3804]], "relaxed_in": "r²SCAN", "starting_structure": "a calculated one from the Alexandria database"}, "ground_state": {"method": "r²SCAN", "program": "dft", "energy_above_hull_meV_per_atom": 17, "magnetic_order": "none"}, "notes_on_the_results": {"notes": ["The free electrons' plasma energy is 5.10 eV (5.3 across c and 4.8 along c). The mean ε₁ first rises through zero at 2.46 eV, but with an ε₂ of 4.8 that is too damped to count as a plasmon. With such a loss a zero counts only if its width is under a fifth of its energy, and this one's width is 1.09 eV. The lowest zero that is sharp, or has little loss, is the plasmon at 11.10 eV.", "Up to 8 eV, the mean ε₂ of the transitions between bands has a local peak of 16 at 4.6 eV. It is already over 1 at 0.3 eV, the lowest energy that is looked at, so no onset is given. A clear window, in which it stays under 1 just above the plasmon, is looked for only where the plasmon lies under 5 eV.", "Between 0.5 and 5 eV, a small sphere of it in water absorbs with its most prominent peak at 2.18 eV, where its cross-section for each volume is 42 μm² per μm³ and ε is −2.4 + 5.3i. The sphere's plasmon needs ε₁ near −3.5 and a small ε₂."]}, "run_times": {"this_property": ["r²SCAN single point with independent-particle optics (8 atoms, 500 k-points, 150 bands, k·p interpolation between the k-points): 1.8 min on 4 vCPUs (AMD EPYC)."]}}